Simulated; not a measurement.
{"formula": "Na2AgBi", "space_group": "Cmcm", "property": "band gap", "method": {"name": "HSE06, without phonons or spin–orbit coupling, but for the values that name the coupling", "program": "dft", "known_error": "In our tests on 56 compounds of Tl, Pb or Bi, HSE06 without spin–orbit coupling missed the measured gap by 0.5 eV on average, and was usually too wide."}, "notes": ["HSE06's band edges were sought on its k-mesh, at points where the ground state's bands lie at or near their edges, and where its own levels pointed to a narrower gap. So a place that symmetry doesn't fix is usually taken from those bands, and is only rough.", "The change that spin–orbit coupling makes to the gap is from HSE06 made self-consistent with it.", "In our tests on 16 gaps under 4 eV, HSE06 with the coupling was 0.2 eV narrower than measured on average, and it can be 1 eV narrower in an ionic crystal.", "Coordinates of k are in the reciprocal axes of the conventional cell."], "caution": "The crystal's structure or ground state is in some doubt; see the notes after the results.", "structure": {"cell": {"a": 9.31, "b": 8, "c": 5.753}, "sites": [["Na", "8g", 0.1799, 0.3461, 0.25], ["Ag", "4a", 0, 0, 0], ["Bi", "4c", 0, 0.701, 0.25]], "relaxed_in": "r²SCAN+rVV10", "starting_structure": "a calculated one, made by putting other elements into a structure from the Materials Project or the Crystallography Open Database and relaxing it with the learned potential PET-OMat"}, "values": {"band_gap_eV": 0.82, "gap_type": "indirect", "valence_top_at": "zone-boundary point k = (1, 0, 0)", "conduction_bottom_at": "near k = (0.14, 0, 0)", "least_direct_gap_eV": 1.02, "least_direct_gap_at": "zone-boundary point k = (1, 0, 0)", "band_gap_with_spin_orbit_eV": 0.61, "least_direct_gap_with_spin_orbit_eV": 0.66}, "ground_state": {"method": "r²SCAN+rVV10", "program": "dft", "energy_above_hull_meV_per_atom": 10, "band_gap_eV": 0.69, "band_gap_with_spin_orbit_eV": 0.51, "magnetic_order": "none"}, "notes_on_the_results": {"notes": ["The coupling changes the ground state's gap by at most a third, and on average narrows its direct gaps by under a third of the least one, so the bands are taken not to be inverted by it.", "The remaining notes are on the crystal's structure and ground state.", "Learned potentials relaxed some other structures of this formula and put them higher, and DFT didn't calculate them, so one may still be lower."]}, "run_times": {"this_property": ["HSE06 single point with band energies, 2 runs (8 atoms, bands at 8 k-points): 22 s (54 k-points) and 26 s (105 k-points) on 16 vCPUs (Intel Xeon).", "HSE06+SOC single point with band energies (8 atoms, 54 k-points, bands at 3 k-points): 92 s on 16 vCPUs (Intel Xeon).", "Together these used 37 vCPU-minutes."]}}